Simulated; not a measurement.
{"formula": "Rb2PtI4Br2", "space_group": "I4/mmm", "property": "electric field gradients and quadrupole couplings", "method": {"name": "r²SCAN+rVV10", "program": "dft", "known_error": "In our tests on 74 crystals, 83 quadrupole couplings of various elements lay typically 10% from the measured ones, and within 25% four times in five, though small ones can be far off."}, "notes": ["The gradients are for atoms at rest. Vzz is the tensor's principal value of largest size. A coupling is the size of eQVzz/h, for the isotope's tabulated quadrupole moment Q (Stone, IAEA, INDC(NDS)-0833, 2021).", "Spin–orbit coupling is left out, which can move the gradients at and beside Pt and I. In our tests it moved some heavy elements' by next to nothing, and Bi's in Bi₂Se₃ by over half."], "caution": "The crystal's structure or ground state is in some doubt; see the notes after the results.", "values": {"sites": {"Rb": {"Vzz_1e21_V_per_m2": -0.38, "asymmetry": 0.0, "isotope": "87Rb", "quadrupole_coupling_size_MHz": 1.24, "highest_NQR_line_MHz": 0.618}, "Pt": {"Vzz_1e21_V_per_m2": null}, "I": {"Vzz_1e21_V_per_m2": 80.7, "asymmetry": 0.0, "isotope": "127I", "quadrupole_coupling_size_MHz": 1342, "highest_NQR_line_MHz": 403}, "Br": {"Vzz_1e21_V_per_m2": 56.2, "asymmetry": 0.0, "Vzz_axis": "along c (towards a neighbouring Pt)", "isotope": "79Br", "quadrupole_coupling_size_MHz": 420, "highest_NQR_line_MHz": 210}}}, "structure": {"cell": {"a": 7.81, "c": 10.7}, "sites": [["Rb", "4d", 0, 0.5, 0.25], ["Pt", "2a", 0, 0, 0], ["I", "8h", 0.2428, 0.2428, 0], ["Br", "4e", 0, 0, 0.2332]], "relaxed_in": "r²SCAN+rVV10", "starting_structure": "a calculated one from the Alexandria database"}, "ground_state": {"method": "r²SCAN+rVV10", "program": "dft", "energy_above_hull_meV_per_atom": 8, "magnetic_order": "none"}, "notes_on_the_results": {"notes": ["In 10²¹ V/m², Vzz comes out as +1.51 (asymmetry 0.00) at Pt. That isn't given as a value, since it's what is left of large parts that cancel, on which our codes have disagreed.", "By Löwdin's projections, Br's p orbital along the axis of Vzz holds 1.49 electrons, and the two across it 1.96 each on average. These counts move charge from anions to cations, so they compare only between sites with like neighbours, and to about 0.03 electron. In our tests such counts followed large changes of a gradient, but not always those of about 10%.", "The remaining notes are on the crystal's structure and ground state.", "In r²SCAN+rVV10, a gap as narrow as this crystal's is often half the real one, or less."]}, "run_times": {"this_property": ["r²SCAN+rVV10 single point with electric field gradients (9 atoms, 5×5×5 k-mesh): 27 s on 4 vCPUs (Intel Xeon).", "r²SCAN+rVV10 single point (9 atoms, 5×5×5 k-mesh): 40 s on 4 vCPUs (Intel Xeon).", "Together these used 4.5 vCPU-minutes."]}}